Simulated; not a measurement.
{"film": "Ir", "face": "Ir(111)", "precursor": "Ir(CH2CHCH2)3", "co_reactants": ["chd"], "abbreviations": {"chd": "1,3-cyclohexadiene, C6H8", "C6H6": "benzene, C6H6"}, "about": "A calculated cycle of thermal atomic layer deposition (ALD), in growth on one face of the film itself, so it says nothing of nucleation on another material. Its values are calculated, and use a measurement only where they say so. The precursor and the process may never have been tried, and volatility wasn't calculated. * marks an adsorbed species, (g) a gas and (s) a solid. Formulas show which atoms are joined, and no multiple bonds.", "caveat": "In rev-vdW-DF2's tests of this slab with Cl, CO and an adatom, a finer k-mesh than the energies' moved an energy of adsorption by up to 0.02 eV (1.0%), a wider cell (where the site was the same) by 0.05 eV (2.3%), and more held layers by 0.06 eV (2.9%), where the percentages are of those energies' mean size.", "series": ["Thermal ALD on Ir(111) with chd, in which the metal's precursor changes", "Thermal ALD on Ir(111) from Ir(CH2CHCH2)3, in which the co-reactant changes", "Thermal ALD from Ir(CH2CHCH2)3 and chd, in which the film or its face changes"], "conditions": "Ir(CH2CHCH2)3 at 10 Pa for 2 s, then chd at 100 Pa for 10 s, each followed by 5 s in vacuum.", "method": {"slab": "The slab was cut from the crystal at rev-vdW-DF2's lattice (a = 3.859 Å), and is 11.1 Å thick, with its lowest 67% of atoms held.", "dft": "Plane-wave PAW DFT in our DFT code. Each adsorbed fragment and each step was calculated alone on a slab about 11 to 14 Å wide. Learned potentials proposed poses and paths, and rev-vdW-DF2 gave the structures and the adsorbates' harmonic vibrations. r²SCAN+rVV10, optB88-vdW and RPBE are single points on those. optB88-vdW is close kin to rev-vdW-DF2, so their agreement shows little. RPBE has no dispersion, and can leave a molecule unbound on those structures, which acts as a false barrier to its landing, so its kinetics means little for bulky precursors.", "network": "The steps were listed by rule: the loss of each ligand, the scissions of small fragments, chosen transfers of H and of ligands, and the ways to volatile products. A step outside that list may be faster. A metal complex or silane that any of our cycles doses is taken only in the pose in which it lands, even where a step makes it on the face. Some have a form that is lower by 0.2 to about 2 eV, so such a step can be far too slow. A larger ligand breaks down only by the one or two routes that a rough search with the learned potential PET-MAD found easiest, and takes H in one order. That choice matters: for one Ru precursor, adding other cycles' carbon fragments cut the growth 7 to 600 times, and the precursor's own deposition thousands of times.", "rates": "Harmonic transition-state theory, on the adsorbates' own modes less a saddle's lowest, with those under 50 cm⁻¹ raised to that, and ideal gases with their full entropy. There's no tunnelling, and equivalent paths count once. Diffusion and a molecule's landing in its adsorbed state are assumed to have no barrier. An atom joins or leaves a solid, with no barrier, as a bare adatom. On a flat face a lone one usually lies well above the solid, so the last ligand may leave more easily at a real step or island. A metal atom can also do so with one of the face's O, as at a kink, and in a further run with one halogen. Either can give etching, which may or may not be real. Where DFT's layers of a compound film's own elements, or of Al or Zn, gather into islands, atoms also pass straight between those and the solids, which can speed etching as well as growth, though a step's values are a lone adatom's. Other atoms first have to leave theirs.", "simulation": "Our own mean-field rate equations, with 15 sites a nm² and nothing fitted to measurements, ran from the clean face for up to 100 cycles. Residues can go on building up for thousands, so even a growth that isn't marked as still changing may later fall, or stop. By-products never return, one with a metal, Si or B but no C or H leaves no faster than its vapour pressure in that functional allows (where it isn't also a reactant, and the calculated solids and 100 Pa of O2 can make it up; RPBE's is often many powers of ten above the others', and can give false etching), and the face keeps its structure. In a cycle, residues stay on top and block the face, and a solid that their chemical potentials favour is only noted. The precursor was also run by itself, on the steps that all its cycles on this face share, and once more with its metal's carbides, nitrides, oxides and phosphides free to grow and one atomic layer of the film within reach. Any carbon of its own can also become graphite, with no barrier, in a third such run, and in no other. In those three its own O, and its N except on a nitride, are crowded as its other fragments are. No other solid has a surface of its own, so the model can miss the growth of an oxide that ends a real window. The cycles ended sooner only where they repeated exactly, or were very slow to integrate. Any others are marked as still changing if their deposit varied by over 5% plus 0.005 atoms a nm² in the last 30, unless they swing. A swing's mean can depend on the time steps. Bare foreign adatoms that are under 1e-20 a site name no solid, unless the face also holds islands of them, or bare carbon chains.", "crowding": "A fragment's binding weakens as in DFT's layers of it, or of one with the same two or more atoms other than H, and steeply beyond the densest, which a small cell can make too sharp for a large ligand. Any other, and NH3, is raised by the layer's spreading pressure times its van der Waals footprint, and if it's volatile by at most its binding. Any attraction in DFT's layers is left out, unless single atoms gather into islands. A gas with a calculated vapour pressure counts as volatile above 1e-4 Pa, a sharp switch that can itself start or stop the growth. Only this cycle's own layers lend their curves, so another cycle on this face may crowd the same fragment differently. A molecule that may lie on top of the layer takes almost no room, so one that evaporates slowly can pile up past a layer. A metal complex's saddle is raised as its reactants are, and any other by the mean of its two sides. There are no hydrogen bonds between unlike species, so NH3 and H2O are hindered too much. In 5678 of our rev-vdW-DF2 calculations of a fragment or a saddle in a layer of another, made after this rule was chosen, the mean rise was 0.52 eV, and 0.80 eV by this rule, whose mean error was 0.50 eV (77% of the rises' mean size). 40% of those layers were of O, CO, Cl or F, and 75% on pure metals. A full layer can jam, since a step's products need their whole size in it, which can give a false lack of growth. Growth can be very sensitive to those sizes: making one residue 7% smaller cut one cycle's a hundredfold, and giving fragments that differ only in H their own sizes, in place of one, moved some onsets by over 200 K, in several functionals alike. The model also assumes that H crowds only H, that bare metal atoms crowd only each other, that a co-reactant's own O, N, halogen, Si, B, Al or Zn species crowd only each other (but for O beside a halide or oxide precursor), and that all the rest crowd each other. In DFT's layers those groups do crowd each other. The assumption stands in for a real layer's defects and for reactions on top of it, so the groups' amounts can add up to more than a real face holds. One further run has a single group. Where a layer was calculated in two cells, and its lone fragment binds more strongly in the wider one than in the narrower, that gain is left out, as is any smaller repulsion."}, "checks_against_measurements": ["This model missed our pass mark against published processes (70% of each outcome right, and temperatures within 50 K, better than guessing their median and 75% in order). So did an earlier version, whose cases guided its changes. It ran at its own doses, on flat faces, and is fitted to no case, but wasn't built blind to any. Growth counted, self-limited or not, at any temperature that the paper tried, unless one foreign solid stayed favoured. The figures are rev-vdW-DF2's. Its new cases are too few for a pass. Of 6 processes that grew the metal, it grew it in 3, but all of those are just old cases with one more dose. In 6 that grew an oxide or a nitride, it grew no metal, but nothing else either. For 7 precursors, its temperatures of decomposition were a mean 219 K from the published ones (42% of the absolute temperature; +162 K with its sign), or 120 K (23%; +40 K) if their carbon can become graphite, against 85 K for guessing their median. Many of the published ones are only upper bounds, and one is disputed. On the old cases, which are no test of the changes, it grew the metal in 19 of the 24 that did (RPBE in 4, and rev-vdW-DF2 in 2 if every adsorbate crowds every other), and wrongly in 3 of the 11 that didn't. It was off by 78 K (16%; +58 K) in 18 lowest reported temperatures of growth, against 47 K for guessing, and by 267 K (50%; +255 K) in 8 of decomposition, or 126 K (24%; +37 K) with graphite, against 86 K. Temperatures outside 50 to 650 °C count as those ends, and without graphite 9 of the 15 precursors didn't decompose below 650 °C. Most of the processes that grew the metal burn the ligands of Ru, Rh or Ir, and none confirms the model's growth from a chloride, or of a silicide or an aluminide.", "Against the tabulated enthalpies of 26 whole reactions of 12 precursors (halides, carbonyls and RuO₄), for each molecule of precursor, the mean absolute error was 1.57 eV (47% of the mean size) in rev-vdW-DF2, 1.59 (47%) in r²SCAN+rVV10, 1.94 (57%) in optB88-vdW and 1.76 (52%) in RPBE. Every one was too far uphill in every method, so the methods' spread doesn't show this error. VASP repeated three of them in all but RPBE, and was a further 0.05 to 0.36 eV uphill (2% to 13% of the error). In rev-vdW-DF2, 93 differences between them of over 0.3 eV (5.1 on average) were 15% off, and 95% had the right sign. So rev-vdW-DF2 missed our pass mark (0.5 eV and 15%). For 3 that burn two precursors' ligands, the mean absolute error was 5.53 eV (8.9% of the mean size) in rev-vdW-DF2, 4.46 (7.1%) in r²SCAN+rVV10, 5.67 (9.1%) in optB88-vdW and 4.88 (7.8%) in RPBE. So rev-vdW-DF2 missed our pass mark (the same).", "Against 15 barriers of small molecules on Ru, Rh, Ir and NiAl, derived from measurements (three are those of functionals that match molecular beams, one of them RPBE), the mean absolute error was 0.41 eV (46% of the mean size) in rev-vdW-DF2, 0.50 (55%) in r²SCAN+rVV10, 0.35 (39%) in optB88-vdW and 0.16 (18%) in RPBE. On average rev-vdW-DF2 put the 7 from the gas 0.56 eV (77%) too low, the 5 splittings on the surface 0.29 eV (31%) too low and the 3 recombinations 0.28 eV (22%) too high. In rev-vdW-DF2, 29 differences between them of over 0.2 eV (0.87 on average) were 58% off, and 86% had the right sign. So rev-vdW-DF2 missed our pass mark (0.2 eV and 25%, with differences under 50% off and 85% right in sign). RPBE met it. Trends between faces are barely tested. No measured case had a halogen, a precursor or a large ligand, or was on Mo or a silicide.", "Against 9 binding energies of H, O and small molecules on Ru, Rh and Ir, derived from measurements, the mean absolute error was 0.33 eV (29% of the mean size) in rev-vdW-DF2, 0.49 (43%) in r²SCAN+rVV10, 0.33 (29%) in optB88-vdW and 0.29 (25%) in RPBE. In rev-vdW-DF2, all of them were too strong. RPBE's error is mostly that of NH₃ and two alkanes, which it binds too weakly or not at all. In rev-vdW-DF2, 7 differences between them of over 0.2 eV (0.61 on average) were 25% off, and 100% had the right sign. So rev-vdW-DF2 missed our pass mark (0.2 eV and 25%, with differences under 50% off and 85% right in sign). Trends between faces are barely tested. No measured case had a halogen, a precursor or a large ligand, or was on Mo or a compound."], "this_network": {"fragments": 60, "steps": {"with a saddle": 77, "with an estimated top": 4}, "layers": 7}, "how_steps_are_given": "Each functional's list is the reaction energy and the barrier (electronic, in eV), and log10 of the rate constant per second at 200, 300 and 400 °C. All are for the bare face, and count from reactants that lie apart, so crowding changes them. A rate is the constant times each reactant's coverage, and a landing's is for one site at its dose's pressure. The bonds and the prefactor are rev-vdW-DF2's, and the prefactor goes with the electronic barrier at 300 °C. The lists of fastest steps rank only scissions, chosen transfers and desorption, and not additions or most other reverse steps, which may be faster.", "cycle": {"simulation": "rev-vdW-DF2's at 400 °C", "outcome": "no growth of Ir, with solid C favoured", "route": "A closed route for one unit of film, which doesn't run at any useful rate. It's pieced together from the commonest steps in any of that simulation's cycles, with a preference for taking up a co-reactant and for ordinary by-products.", "net": {"reaction": "Ir(CH2CHCH2)3(g) + 21/2 chd(g) → Ir(s) + 21/2 C6H6(g) + 9 CH4(g)", "electronic energy, and free energy at 200, 300 and 400 °C with each gas at 1 bar, in eV": {"rev-vdW-DF2": [-12.74, -18.0, -18.98, -19.96], "r²SCAN+rVV10": [-13.18, -18.44, -19.42, -20.4], "optB88-vdW": [-13.05, -18.31, -19.29, -20.27], "RPBE": [-14.51, -19.77, -20.75, -21.73]}, "agreement": "The functionals agree on the sign at 300 °C, where they differ by up to 1.77 eV, or 9% of its mean size.", "by_other_methods": {"about": "Enthalpy at 298 K, partly from measurement. The gases and the solid's free atoms are in each method, in Gaussians, with rev-vdW-DF2's vibrations. The atoms condense by their elements' measured enthalpies of sublimation (CRC Handbook, 2000), and a compound forms from its elements in rev-vdW-DF2. It has no spin–orbit coupling, whose lowering of a heavy atom would put deposition further downhill. No rate or simulation uses it. Against the tabulated enthalpies of 12 reductions of gaseous halides and oxides by H₂, the mean absolute error was 0.46 eV (20% of the mean size) in ωB97M-V, 0.55 (23%) in ωB97M(2) and 0.35 (15%) in CCSD(T). So ωB97M-V missed our pass mark (0.5 eV and 15%). On the 26 reactions by which the slabs' methods were checked, the mean absolute error was 0.72 eV (21% of the mean size) in ωB97M-V, 0.85 (25%) in ωB97M(2) and 0.32 (9.4%) in CCSD(T). On the 3 that burn ligands, the mean absolute error was 1.68 eV (2.7% of the mean size) in ωB97M-V, 1.68 (2.7%) in ωB97M(2) and 0.32 (2.1%) in CCSD(T) (on the 1 that gave a value). No scored case had Rh or Ir.", "enthalpy_at_25_°C_eV": {"CCSD(T)": -11.75, "ωB97M-V": -12.43, "ωB97M(2)": -11.81}}}, "doses": [{"dose": "Ir(CH2CHCH2)3", "sum": "Ir(CH2CHCH2)3(g) + 21 H* → Ir(s) + 9 CH4(g)", "steps": [{"step": "Ir(CH2CHCH2)3(g) → Ir(CH2CHCH2)3*", "rev-vdW-DF2": [-1.47, 0.0, 3.7, 3.6, 3.6], "r²SCAN+rVV10": [-1.8, 0.0, 3.7, 3.6, 3.6], "optB88-vdW": [-1.54, 0.0, 3.7, 3.6, 3.6], "RPBE": [0.05, 0.05, -2.1, -1.9, -1.8]}, {"step": "Ir(CH2CHCH2)3* → Ir(CH2CHCH2)2* + CH2CHCH2*", "note": "Its top isn't a converged saddle, but is held where a learned potential's was.", "rev-vdW-DF2": [-3.04, 0.26, 10.5, 10.9, 11.2], "r²SCAN+rVV10": [-3.44, 0.1, 12.3, 12.3, 12.4], "optB88-vdW": [-2.91, 0.38, 9.3, 9.9, 10.3], "RPBE": [-2.09, 1.09, 1.7, 3.6, 5.0], "log10_prefactor": 13.2}, {"step": "Ir(CH2CHCH2)2* → Ir(CH2CHCH2)(CH2CCH2)* + H*", "rev-vdW-DF2": [-0.28, 0.5, 9.0, 9.8, 10.3], "r²SCAN+rVV10": [-0.35, 0.5, 9.0, 9.8, 10.3], "optB88-vdW": [-0.23, 0.6, 8.0, 8.9, 9.6], "RPBE": [-0.27, 0.43, 9.8, 10.4, 10.9], "bonds_at_the_saddle": "C–H 1.50 Å", "log10_prefactor": 14.2}, {"step": "Ir(CH2CHCH2)(CH2CCH2)* → Ir(CH2CHCH2)* + CH2CCH2*", "rev-vdW-DF2": [0.07, 0.35, 9.9, 10.6, 11.0], "r²SCAN+rVV10": [0.05, 0.36, 9.8, 10.4, 10.9], "optB88-vdW": [0.09, 0.35, 9.9, 10.6, 11.1], "RPBE": [-0.15, 0.22, 11.3, 11.7, 12.0], "bonds_at_the_saddle": "Ir–C 2.82 Å", "log10_prefactor": 13.6}, {"step": "Ir(CH2CHCH2)* → Ir(CH2CCH2)* + H*", "rev-vdW-DF2": [0.36, 0.97, 3.1, 4.7, 5.8], "r²SCAN+rVV10": [0.31, 0.95, 3.4, 4.9, 5.9], "optB88-vdW": [0.42, 1.07, 2.0, 3.7, 5.0], "RPBE": [0.82, 1.42, -1.7, 0.7, 2.4], "bonds_at_the_saddle": "C–H 1.49 Å", "log10_prefactor": 13.2}, {"step": "Ir(CH2CCH2)* → Ir* + CH2CCH2*", "rev-vdW-DF2": [0.14, 0.57, 6.7, 7.7, 8.5], "r²SCAN+rVV10": [0.12, 0.61, 6.2, 7.4, 8.2], "optB88-vdW": [0.17, 0.56, 6.7, 7.8, 8.5], "RPBE": [0.26, 0.69, 5.4, 6.7, 7.6], "bonds_at_the_saddle": "Ir–C 2.68 Å", "log10_prefactor": 12.7}, {"step": "CH2CHCH2* → CH2CCH2* + H*", "rev-vdW-DF2": [-0.05, 0.4, 9.6, 10.1, 10.5], "r²SCAN+rVV10": [-0.11, 0.35, 10.1, 10.6, 10.9], "optB88-vdW": [0.02, 0.51, 8.5, 9.2, 9.7], "RPBE": [0.02, 0.49, 8.7, 9.4, 9.8], "bonds_at_the_saddle": "C–H 1.49 Å", "log10_prefactor": 13.6}, {"step": "CH2CCH2* → CH2CCH* + H*", "times": "3", "rev-vdW-DF2": [-0.16, 0.41, 9.6, 10.2, 10.6], "r²SCAN+rVV10": [-0.2, 0.37, 10.0, 10.5, 10.8], "optB88-vdW": [-0.1, 0.5, 8.6, 9.3, 9.8], "RPBE": [-0.1, 0.47, 8.9, 9.6, 10.1], "bonds_at_the_saddle": "C–H 1.45 Å", "log10_prefactor": 13.7}, {"step": "CH2CCH* → CH2C* + CH*", "times": "3", "rev-vdW-DF2": [-0.63, 0.81, 4.8, 6.3, 7.3], "r²SCAN+rVV10": [-0.77, 0.75, 5.4, 6.8, 7.7], "optB88-vdW": [-0.58, 0.85, 4.3, 5.9, 7.0], "RPBE": [-0.63, 0.81, 4.8, 6.3, 7.3], "bonds_at_the_saddle": "C–C 2.22 Å", "log10_prefactor": 13.4}, {"step": "Ir* → Ir(s)", "reaction_energy_eV": {"rev-vdW-DF2": -1.83, "r²SCAN+rVV10": -1.93, "optB88-vdW": -1.73, "RPBE": -1.72}}, {"step": "CH2C* + H* → CH2CH*", "times": "3", "rev-vdW-DF2": [0.45, 0.62, 6.2, 7.3, 8.1], "r²SCAN+rVV10": [0.6, 0.64, 5.5, 6.8, 7.7], "optB88-vdW": [0.39, 0.65, 6.0, 7.1, 8.0], "RPBE": [0.42, 0.62, 6.3, 7.4, 8.2], "bonds_at_the_saddle": "C–H 1.39 Å", "log10_prefactor": 12.8}, {"step": "CH2CH* → C2H2* + H*", "times": "3", "rev-vdW-DF2": [-0.35, 0.32, 10.6, 11.1, 11.4], "r²SCAN+rVV10": [-0.48, 0.21, 11.8, 12.0, 12.2], "optB88-vdW": [-0.29, 0.42, 9.5, 10.2, 10.6], "RPBE": [-0.29, 0.38, 10.0, 10.5, 10.9], "bonds_at_the_saddle": "C–H 1.37 Å", "log10_prefactor": 13.8}, {"step": "C2H2* → 2 CH*", "times": "3", "rev-vdW-DF2": [-0.63, 0.63, 6.7, 7.7, 8.5], "r²SCAN+rVV10": [-0.71, 0.61, 6.9, 7.9, 8.7], "optB88-vdW": [-0.56, 0.67, 6.2, 7.4, 8.2], "RPBE": [-0.58, 0.66, 6.4, 7.5, 8.3], "bonds_at_the_saddle": "C–C 2.33 Å", "log10_prefactor": 13.3}, {"step": "CH* + H* → CH2*", "times": "9", "rev-vdW-DF2": [0.74, 0.82, 3.5, 5.1, 6.3], "r²SCAN+rVV10": [0.85, 0.91, 2.5, 4.3, 5.6], "optB88-vdW": [0.67, 0.78, 3.9, 5.5, 6.5], "RPBE": [0.67, 0.77, 4.0, 5.5, 6.6], "bonds_at_the_saddle": "C–H 1.13 Å", "log10_prefactor": 12.3}, {"step": "CH2* + H* → CH3*", "times": "9", "rev-vdW-DF2": [0.09, 0.4, 8.4, 9.2, 9.7], "r²SCAN+rVV10": [0.17, 0.41, 8.4, 9.1, 9.7], "optB88-vdW": [0.0, 0.43, 8.1, 8.9, 9.5], "RPBE": [-0.06, 0.39, 8.6, 9.3, 9.8], "bonds_at_the_saddle": "C–H 1.51 Å", "log10_prefactor": 12.7}, {"step": "CH3* + H* → CH4*", "times": "9", "rev-vdW-DF2": [0.13, 0.71, 5.5, 6.8, 7.7], "r²SCAN+rVV10": [0.25, 0.75, 5.1, 6.5, 7.4], "optB88-vdW": [0.08, 0.77, 4.9, 6.3, 7.3], "RPBE": [-0.22, 0.69, 5.7, 7.0, 7.9], "bonds_at_the_saddle": "C–H 1.51 Å", "log10_prefactor": 13.0}, {"step": "CH4* → CH4(g)", "times": "9", "rev-vdW-DF2": [0.14, 0.14, 11.4, 11.5, 11.5], "r²SCAN+rVV10": [0.19, 0.19, 10.9, 11.0, 11.1], "optB88-vdW": [0.18, 0.18, 11.0, 11.1, 11.2], "RPBE": [-0.09, 0.0, 13.0, 13.1, 13.1], "log10_prefactor": 12.7}]}, {"dose": "chd", "sum": "21/2 chd(g) → 21/2 C6H6(g) + 21 H*", "steps": [{"step": "chd(g) → chd*", "times": "21/2", "rev-vdW-DF2": [-2.53, 0.0, 5.0, 4.9, 4.9], "r²SCAN+rVV10": [-2.96, 0.0, 5.0, 4.9, 4.9], "optB88-vdW": [-2.38, 0.0, 5.0, 4.9, 4.9], "RPBE": [-0.81, 0.0, 5.0, 4.9, 4.9]}, {"step": "chd* → cyclo[CH2CHCHCHCHCH]* + H*", "times": "21/2", "rev-vdW-DF2": [-0.48, 0.44, 9.2, 9.8, 10.3], "r²SCAN+rVV10": [-0.6, 0.4, 9.6, 10.2, 10.6], "optB88-vdW": [-0.42, 0.53, 8.2, 9.0, 9.6], "RPBE": [-0.35, 0.56, 7.9, 8.8, 9.4], "bonds_at_the_saddle": "C–H 1.48 Å", "log10_prefactor": 13.7}, {"step": "cyclo[CH2CHCHCHCHCH]* → C6H6* + H*", "times": "21/2", "rev-vdW-DF2": [-0.47, 0.44, 9.3, 9.9, 10.4], "r²SCAN+rVV10": [-0.54, 0.41, 9.6, 10.2, 10.6], "optB88-vdW": [-0.41, 0.54, 8.2, 9.0, 9.6], "RPBE": [-0.35, 0.55, 8.1, 9.0, 9.6], "bonds_at_the_saddle": "C–H 1.50 Å", "log10_prefactor": 13.8}, {"step": "C6H6* → C6H6(g)", "times": "21/2", "rev-vdW-DF2": [2.29, 2.29, -6.0, -1.8, 1.1], "r²SCAN+rVV10": [2.73, 2.73, -10.8, -5.8, -2.3], "optB88-vdW": [2.04, 2.04, -3.4, 0.3, 2.9], "RPBE": [0.5, 0.5, 13.0, 13.1, 13.1], "log10_prefactor": 18.3}]}]}, "competing_reactions": {"fastest_steps_of_each_reactant_and_ligand": {"Ir(CH2CHCH2)3*": [{"step": "Ir(CH2CHCH2)3* → Ir(CH2CHCH2)2* + CH2CHCH2*", "values": "as above"}, {"step": "Ir(CH2CHCH2)3* → Ir(CH2CHCH2)2(CH2CCH2)* + H*", "rev-vdW-DF2": [-2.81, 0.48, 9.4, 10.1, 10.7], "r²SCAN+rVV10": [-3.15, 0.42, 10.0, 10.6, 11.1], "optB88-vdW": [-2.63, 0.5, 9.1, 9.9, 10.5], "RPBE": [-1.61, 0.49, 9.2, 10.0, 10.5], "bonds_at_the_saddle": "C–H 1.83 Å", "log10_prefactor": 14.3}, {"step": "Ir(CH2CHCH2)3* → Ir(CH2CHCH2)2(CH2CHCH)* + H*", "rev-vdW-DF2": [-2.65, 0.33, 9.6, 10.1, 10.5], "r²SCAN+rVV10": [-3.02, 0.24, 10.6, 10.9, 11.2], "optB88-vdW": [-2.44, 0.4, 8.8, 9.5, 10.0], "RPBE": [-1.4, 0.85, 4.1, 5.6, 6.6], "bonds_at_the_saddle": "C–H 1.40 Å", "log10_prefactor": 13.0}, {"step": "Ir(CH2CHCH2)3* → Ir(CH2CHCH2)3(g)", "rev-vdW-DF2": [1.47, 1.47, 2.5, 5.2, 7.1], "r²SCAN+rVV10": [1.8, 1.8, -1.0, 2.3, 4.6], "optB88-vdW": [1.54, 1.54, 1.8, 4.6, 6.6], "RPBE": [-0.05, 0.0, 13.0, 13.1, 13.1], "log10_prefactor": 18.1}], "chd*": [{"step": "chd* → cyclo[CH2CHCHCHCHCH]* + H*", "values": "as above"}, {"step": "chd* → chd(g)", "rev-vdW-DF2": [2.53, 2.53, -7.9, -3.2, 0.0], "r²SCAN+rVV10": [2.96, 2.96, -12.5, -7.0, -3.3], "optB88-vdW": [2.38, 2.38, -6.3, -1.9, 1.1], "RPBE": [0.81, 0.81, 10.5, 11.9, 12.9], "log10_prefactor": 19.0}], "CH2CHCH2*": [{"step": "CH2CHCH2* → CH2CCH2* + H*", "values": "as above"}, {"step": "CH2CHCH2* → CH2CHCH* + H*", "rev-vdW-DF2": [-0.1, 0.47, 8.6, 9.2, 9.7], "r²SCAN+rVV10": [-0.18, 0.43, 9.0, 9.6, 10.0], "optB88-vdW": [-0.02, 0.59, 7.3, 8.2, 8.8], "RPBE": [-0.01, 0.57, 7.5, 8.3, 8.9], "bonds_at_the_saddle": "C–H 1.47 Å", "log10_prefactor": 13.3}]}, "the_precursor_alone": {"about": "One dose and purge of the precursor on the clean face at 400 °C, in rev-vdW-DF2's simulation.", "gases_given_off_less_taken_up_per_nm2": {"H2(g)": 6.5, "Ir(CH2CHCH2)3(g)": -1.4, "C2H2(g)": 1.1}, "left_on_each_nm2": {"CHCHC*": 2.8, "C*": 0.86, "CH*": 0.49, "C2*": 0.38, "CHC*": 0.086}, "one_of_its_routes": "Ir(CH2CHCH2)3(g) → Ir(s) + 3 CHCHC* + 9/2 H2(g)", "steps": [{"step": "Ir(CH2CHCH2)3(g) → Ir(CH2CHCH2)3*", "values": "as above"}, {"step": "Ir(CH2CHCH2)3* → Ir(CH2CHCH2)2* + CH2CHCH2*", "values": "as above"}, {"step": "Ir(CH2CHCH2)2* → Ir(CH2CHCH2)(CH2CHCH)* + H*", "rev-vdW-DF2": [-0.34, 0.4, 9.6, 10.1, 10.5], "r²SCAN+rVV10": [-0.47, 0.34, 10.3, 10.7, 11.0], "optB88-vdW": [-0.29, 0.51, 8.4, 9.2, 9.7], "RPBE": [-0.25, 0.5, 8.5, 9.2, 9.8], "bonds_at_the_saddle": "C–H 1.48 Å", "log10_prefactor": 13.7}, {"step": "Ir(CH2CHCH2)(CH2CHCH)* → Ir(CH2CHCH2)* + CH2CHCH*", "rev-vdW-DF2": [0.07, 0.47, 8.6, 9.5, 10.1], "r²SCAN+rVV10": [0.1, 0.56, 7.7, 8.7, 9.5], "optB88-vdW": [0.12, 0.48, 8.5, 9.4, 10.1], "RPBE": [-0.21, 0.3, 10.5, 11.1, 11.5], "bonds_at_the_saddle": "Ir–C 2.75 Å", "log10_prefactor": 13.7}, {"step": "Ir(CH2CHCH2)* → Ir(CH2CHCH)* + H*", "rev-vdW-DF2": [0.27, 0.88, 4.0, 5.5, 6.5], "r²SCAN+rVV10": [0.2, 0.84, 4.5, 5.8, 6.8], "optB88-vdW": [0.33, 0.98, 3.0, 4.6, 5.7], "RPBE": [0.59, 1.18, 0.8, 2.8, 4.2], "bonds_at_the_saddle": "C–H 1.45 Å", "log10_prefactor": 13.2}, {"step": "Ir(CH2CHCH)* → Ir* + CH2CHCH*", "rev-vdW-DF2": [0.17, 0.84, 3.4, 4.9, 6.0], "r²SCAN+rVV10": [0.16, 0.88, 3.0, 4.6, 5.7], "optB88-vdW": [0.22, 0.88, 3.0, 4.6, 5.7], "RPBE": [0.46, 1.17, 0.0, 2.1, 3.6], "bonds_at_the_saddle": "Ir–C 2.78 Å", "log10_prefactor": 12.3}, {"step": "CH2CHCH2* → CH2CCH2* + H*", "values": "as above"}, {"step": "CH2CCH2* → CH2CCH* + H*", "values": "as above"}, {"step": "CH2CHCH* → CH2CHC* + H*", "times": "2", "rev-vdW-DF2": [-0.2, 0.31, 10.7, 11.1, 11.4], "r²SCAN+rVV10": [-0.25, 0.27, 11.2, 11.5, 11.8], "optB88-vdW": [-0.16, 0.38, 10.0, 10.6, 11.0], "RPBE": [-0.17, 0.35, 10.4, 10.9, 11.2], "bonds_at_the_saddle": "C–H 1.50 Å", "log10_prefactor": 13.9}, {"step": "CH2CCH* → CH2C* + CH*", "values": "as above"}, {"step": "CH2CHC* → CHCHC* + H*", "times": "2", "rev-vdW-DF2": [0.11, 0.71, 6.8, 7.9, 8.7], "r²SCAN+rVV10": [0.0, 0.63, 7.6, 8.6, 9.3], "optB88-vdW": [0.18, 0.81, 5.6, 7.0, 7.9], "RPBE": [0.2, 0.8, 5.8, 7.1, 8.0], "bonds_at_the_saddle": "C–H 1.46 Å", "log10_prefactor": 14.1}, {"step": "CH2C* → CHC* + H*", "rev-vdW-DF2": [0.66, 1.44, -0.1, 2.3, 4.0], "r²SCAN+rVV10": [0.58, 1.46, -0.4, 2.0, 3.8], "optB88-vdW": [0.72, 1.5, -0.8, 1.7, 3.5], "RPBE": [0.75, 1.55, -1.3, 1.3, 3.1], "bonds_at_the_saddle": "C–H 1.60 Å", "log10_prefactor": 14.9}, {"step": "CHC* + CH* → CHCHC*", "rev-vdW-DF2": [0.0, 1.27, -0.5, 1.8, 3.4], "r²SCAN+rVV10": [0.08, 1.4, -1.9, 0.7, 2.5], "optB88-vdW": [-0.05, 1.25, -0.3, 2.0, 3.6], "RPBE": [-0.01, 1.27, -0.6, 1.8, 3.4], "bonds_at_the_saddle": "C–C 2.00 Å", "log10_prefactor": 13.0}, {"step": "2 H* → H2*", "times": "9/2", "rev-vdW-DF2": [0.96, 1.01, 4.0, 6.0, 7.3], "r²SCAN+rVV10": [1.18, 1.19, 2.2, 4.4, 6.0], "optB88-vdW": [0.88, 0.95, 4.7, 6.5, 7.8], "RPBE": [0.77, 0.93, 4.9, 6.7, 7.9], "bonds_at_the_saddle": "H–H 0.76 Å", "log10_prefactor": 14.9}, {"step": "H2* → H2(g)", "times": "9/2", "rev-vdW-DF2": [0.05, 0.05, 11.1, 11.0, 11.0], "r²SCAN+rVV10": [0.06, 0.06, 11.0, 10.9, 10.9], "optB88-vdW": [0.06, 0.06, 11.0, 10.9, 10.9], "RPBE": [-0.02, 0.0, 11.8, 11.6, 11.5], "log10_prefactor": 11.4}, {"step": "Ir* → Ir(s)", "values": "as above"}]}, "by_thermodynamics": {"about": "Each reactant's most favourable overall reaction by itself or with the film, whatever its rate, among the calculated solids and this network's gases, by rev-vdW-DF2's free energy at 300 °C.", "Ir(CH2CHCH2)3": {"reaction": "Ir(CH2CHCH2)3(g) → Ir(s) + 21/4 C(s) + 15/4 CH4(g)", "electronic energy, and free energy at 200, 300 and 400 °C with each gas at 1 bar, in eV": {"rev-vdW-DF2": [-5.59, -7.32, -7.64, -7.96], "r²SCAN+rVV10": [-5.74, -7.47, -7.79, -8.11], "optB88-vdW": [-5.63, -7.36, -7.69, -8.0], "RPBE": [-5.03, -6.76, -7.09, -7.4]}, "agreement": "The functionals agree on the sign at 300 °C, where they differ by up to 0.70 eV, or 9% of its mean size."}, "chd": {"reaction": "chd(g) → 4 C(s) + 2 CH4(g)", "electronic energy, and free energy at 200, 300 and 400 °C with each gas at 1 bar, in eV": {"rev-vdW-DF2": [-2.61, -3.19, -3.29, -3.38], "r²SCAN+rVV10": [-2.76, -3.33, -3.44, -3.53], "optB88-vdW": [-2.65, -3.22, -3.32, -3.42], "RPBE": [-2.14, -2.71, -2.81, -2.91]}, "agreement": "The functionals agree on the sign at 300 °C, where they differ by up to 0.63 eV, or 20% of its mean size."}}, "decomposition_in_the_gas": {"method": "Single points in Gaussian bases in our DFT code, on PBE0-D3(BJ) structures, for the single steps that a search with the learned potential OrbMol-v2 found likeliest. Saddles have transition-state theory's rates, and bonds that break without one a ceiling, from rejoining at every collision. The rates are for 10 Pa of the vapour in 100 Pa of N2, and are forward ones alone, so less is lost where the products rejoin. Surfaces, chains and routes of several steps aren't counted, and can be far faster. Against 5 measured rates of silanes' and aluminium alkyls' eliminations at high pressure, the rates were off by a mean factor of 18.1 in ωB97M-V, 19.8 in PBE0-D3(BJ) and 86.0 in r²SCAN-D4. As free-energy barriers, in ωB97M-V, 8 differences between them of over 0.2 eV (0.68 on average) were 29% off, and 100% had the right sign. So ωB97M-V missed our pass mark (tenfold, with differences under 50% off and 85% right in sign). No transition metal's rate was checked, nor the slowing at low pressure. These rates aren't in the simulation.", "Ir(CH2CHCH2)3": {"no_result": "It isn't given here."}, "chd": {"fastest_at_400_°C": "chd → cyclo[CH2CHCHCHCHCH] + H", "doubts": ["A molecule with a ring or a multiple bond often falls apart fastest by a shift of hydrogen, a retro-ene step or its ring's opening, which the total lacks."], "log10 of a ceiling on the calculated channels' forward rate per second at 200, 300 and 400 °C": {"ωB97M-V": [-17.9, -11.9, -7.6], "PBE0-D3(BJ)": [-15.8, -10.2, -6.2], "r²SCAN-D4": [-14.8, -9.3, -5.4], "ωB97M(2)": [-18.4, -12.3, -7.9], "CCSD(T)": [-18.5, -12.3, -8.0]}}}}, "simulated_growth": {"about": "Simulated every 25 °C. Growth is the metal's atoms a nm² in the last cycle, and counts from 0.15. It's unlimited, as in chemical vapour deposition, if it's over 30 or if a dose of the precursor by itself still deposits over a quarter as much after 200 to 1,900 s of it, on the shared steps, which lack any traps or routes that this cycle's add. That deposit may then still be changing, by tenfold or more. What one reactant deposits otherwise is named at about that share, and etching is a net loss of the metal. Such rates assume an endless supply of gas. Self-limited growth needn't be saturated, since the cycle may clear the residues that stop a reactant by itself. A window is where growth is self-limited, the metal's share of the deposit is within 9 at.% of the film's, the precursor doesn't go on depositing with its residues, and no foreign solid is named. One is named only if it's favoured at the end of every dose (in unlimited growth, of the precursor's), among the elements and the incomplete set of compounds, nearly all binary, that were calculated. The face also has to hold over one atom a nm² of each of its foreign elements, even if only in whole ligands, so a solid may be favoured within a window too. Of several, the one that gains most for each of its atoms is named, though another may be more stable. Where the cycles swing, and no solid passes that test in all of them, one that passes it in over half of them is named. Wherever growth passed those tests as self-limited, up to five cycles were also run with the precursor's dose 100 times as long, and likewise with that of any co-reactant with Al or Zn. The precursor's part of a deposit is its metal, and that co-reactant's is all the rest. Unless that part was then under 4.5 atoms a nm², or under 7.5 times the usual growth, whole runs followed with the dose 10 and 100 times as long, and one that swings gives its mean. A rise from one length to the next is steep if each usual dose's length adds over 0.15 atoms a nm², and over a quarter of the usual growth. Growth doesn't count as self-limited where that part passes 45 atoms a nm² (80 for the precursor on a metal, with a co-reactant of Si or B, or with one of Al or Zn where the precursor alone deposits under 0.15) with or after a steep rise, even if it then levels off. Where the hundredfold dose gave under 45, but over 13.5 and over 22.5 times the usual growth, a dose 1,000 times as long was run too, which counts only if its own rise is steep. All those runs start from the clean face, which a longer dose can poison sooner, so a rise can be missed. The amounts are given up to 400 °C, and not for the further runs. All four functionals put every checked deposition from a halide, a carbonyl or RuO4 too far uphill, by about half of its enthalpy's mean size, so a lack of growth, or etching, may be false even where they agree.", "doubt": "As the precursor lands, a ligand already lets go of much of its hold on the metal, so its binding includes that, and its first barriers aren't those of the whole molecule. Whether a search finds such a form is partly chance, and can make similar precursors' binding differ by over 2 eV. The precursor's carbon has no sink in the model's main runs, so any that stays shuts the face, and limits the growth by assumption. A lack of deposition by the precursor alone, or a window's upper end, is therefore no sign that it's stable. In the other limit, if its carbon can also become graphite with no barrier, which may be too easy, the precursor alone first goes on depositing at 200 °C in rev-vdW-DF2. Only bare C atoms and chains become graphite, so any other fragments can jam the face, and delay that by over 100 K.", "rev-vdW-DF2": {"outcomes": {"50 to 75 °C": "no growth of Ir", "100 to 650 °C": "no growth of Ir, with solid C favoured"}, "°C": [100, 150, 200, 250, 300, 350, 400], "Ir in a cycle": [0, 0, 0, 0, 0, 0, 0], "Ir from the precursor alone, with no sink for its carbon": [0, 0, 0.0084, 0.017, 0.035, 0.084, 0.23], "Ir from the precursor alone, if its residues can form solids, and its carbon graphite, with no barrier": [0, 0, 2.0, 4.4, 37, 570, 6700], "C left in broken ligands by its first dose": [9.0, 12, 12, 12, 12, 11, 10], "at_400_°C_where_the_cycles_give_no_growth": {"left_on_each_nm2": {"CCHCHC*": 4.3}, "most_limiting_step": "The face is still slowly filling with C, of which the doses remove less than they bring."}}, "r²SCAN+rVV10": {"outcomes": {"50 to 75 °C": "no growth of Ir", "100 °C": "self-limited growth", "125 to 650 °C": "no growth of Ir, with solid C favoured"}, "°C": [100, 150, 200, 250, 300, 350, 400], "Ir in a cycle": [0.4, 0.007, 0, 0, 0, 0, 0], "Ir from the precursor alone, with no sink for its carbon": [0.028, 0, 0, 0.026, 0.2, 0.69, 1.1], "Ir from the precursor alone, if its residues can form solids, and its carbon graphite, with no barrier": [0.028, 0, 0, 1.7, 4.9, 49, 570], "earlier_cycles_that_did_grow_where_the_last_doesn't,_if_ten_or_more": {"125 °C": 21}, "C left in broken ligands by its first dose": [8.7, 12, 13, 12, 12, 12, 12], "at_75_°C_where_the_cycles_give_no_growth": {"left_on_each_nm2": {"H*": 7.6, "Ir(CH2CHCH2)*": 1.7, "Ir(CH2CHCH2)(CH2CCH2)*": 0.66, "Ir(CH2CHCH2)(CH2CHCH)*": 0.49}, "most_limiting_step": "Ir(CH2CHCH2)* → Ir* + CH2CHCH2*, in the dose and purge of chd. Its barrier on the bare face is 1.11 eV. Made ten times faster both ways, it raises the growth a few cycles later from 0.018 to 0.097, the most of 20 tried that pile up no residue. Over the last 20 of 200 more cycles the mean growth is 0.096 with that haste, and 0.018 without. It makes a bare adatom, which real growth may not need."}}, "optB88-vdW": {"outcomes": {"50 to 75 °C": "no growth of Ir", "100 to 550 °C": "no growth of Ir, with solid C favoured", "575 to 650 °C": "unlimited growth, with solid C favoured"}, "°C": [100, 150, 200, 250, 300, 350, 400], "Ir in a cycle": [0.006, 0, 0, 0, 0, 0, 0], "Ir from the precursor alone, with no sink for its carbon": [0, 0, 0, 0.0094, 0.035, 0.14, 0.59], "Ir from the precursor alone, if its residues can form solids, and its carbon graphite, with no barrier": [0, 0.0062, 0.85, 4.1, 30, 450, 5000], "C left in broken ligands by its first dose": [8.8, 12, 12, 12, 12, 11, 9.3], "at_400_°C_where_the_cycles_give_no_growth": {"left_on_each_nm2": {"CCHCHC*": 4.2, "CCHCHCHCC*": 0.15}, "most_limiting_step": "The face is still slowly filling with C, of which the doses remove less than they bring."}}, "RPBE": {"outcomes": {"50 to 400 °C": "no growth of Ir", "425 to 650 °C": "no growth of Ir, with solid C favoured"}, "°C": [100, 150, 200, 250, 300, 350, 400], "Ir in a cycle": [0, 0, 0, 0, 0, 0, 0], "Ir from the precursor alone, with no sink for its carbon": [0, 0, 0, 0, 0, 0, 0], "Ir from the precursor alone, if its residues can form solids, and its carbon graphite, with no barrier": [0, 0, 0, 0, 0, 0, 0], "C left in broken ligands by its first dose": [0, 0, 0, 0, 0, 0.0058, 0.012], "at_400_°C_where_the_cycles_give_no_growth": {"left_on_each_nm2": {"C*": 0.97}, "most_limiting_step": "The face is still slowly filling with C, of which the doses remove less than they bring."}}, "rev-vdW-DF2, if every adsorbate crowds every other": {"50 to 100 °C": "no growth of Ir", "125 to 225 °C": "no growth of Ir, with solid C favoured", "250 to 275 °C": "no growth of Ir", "300 to 650 °C": "no growth of Ir, with solid C favoured"}}, "one_simulated_cycle": {"about": "Cycle 100 of rev-vdW-DF2's simulation at 400 °C, on each nm². Only the largest amounts are given.", "doses": [{"dose": "Ir(CH2CHCH2)3", "gases_given_off_less_taken_up": {}, "left_after_its_purge": {"CCHCHC*": 4.3}}, {"dose": "chd", "gases_given_off_less_taken_up": {"chd(g)": -0.012, "C6H6(g)": 0.012, "H2(g)": 0.012}, "left_after_its_purge": {"CCHCHC*": 4.3}}]}, "simulated_window_up_to_400_°C": {"rev-vdW-DF2": "none", "r²SCAN+rVV10": "100 °C", "optB88-vdW": "none", "RPBE": "none", "agreement": "The functionals disagree on whether there is one.", "rev-vdW-DF2, if every adsorbate crowds every other": "none", "what the precursor's own deposition leaves of each window if its carbon can also become graphite with no barrier": {"r²SCAN+rVV10": "100 °C"}}}